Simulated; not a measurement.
{"formula": "Sr2NiPt3Sb4", "space_group": "P-4m2", "property": "Bader charges", "method": {"name": "r²SCAN, with Bader's analysis of the density", "program": "our DFT code", "known_error": "In our tests on over 100 crystals, our DFT code's and VASP's mean charges of an element differed by 0.01 e in the median, and by about 0.3 e at most, in perchlorates, where our DFT code's match a calculation with all the electrons."}, "notes": ["Sites are numbered by element in the order of the structure's list, and are given only where an element's atoms differ by 0.05 e or more.", "A Bader charge is not an oxidation state: in a salt it's usually smaller, and in an alloy it also counts how the atoms share the space.", "Our own script averages the atoms' charges, and gives any maximum of the density on a bond between two like atoms of a non-metal or metalloid to those atoms.", "Electrons between the atoms, as in an electride, count as an atom's unless the density has a maximum there.", "The values leave out spin–orbit coupling."], "structure": {"cell": {"a": 4.637, "c": 10.643}, "sites": [["Sr", "2g", 0, 0.5, 0.2386], ["Ni", "1a", 0, 0, 0], ["Pt", "1b", 0.5, 0.5, 0], ["Pt", "2g", 0, 0.5, 0.6286], ["Sb", "1c", 0.5, 0.5, 0.5], ["Sb", "1d", 0, 0, 0.5], ["Sb", "2g", 0, 0.5, 0.8782]], "relaxed_in": "r²SCAN", "starting_structure": "a calculated one from the Alexandria database"}, "values": {"mean_charges_e": {"Sr": 1.44, "Ni": -0.18, "Pt": -1.14, "Sb": 0.18}, "charges_of_unlike_sites_e": {"Pt1": -1.04, "Pt2": -1.19, "Sb1": 0.35, "Sb2": 0.36, "Sb3": 0.0}, "mean_basin_volumes_Å3": {"Sr": 19.1, "Ni": 16.8, "Pt": 26.0, "Sb": 23.9}}, "ground_state": {"method": "r²SCAN", "program": "our DFT code", "energy_above_hull_meV_per_atom": 42, "magnetic_order": "none"}, "run_times": {"this_property": ["Our DFT code, r²SCAN single point with Bader charges (10 atoms, 384 k-points): 50 s on 4 vCPUs (AMD EPYC)."]}}